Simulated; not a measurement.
{"formula": "KCeCu2P2", "space_group": "P-3m1", "property": "relaxed structure and formation energy", "method": {"name": "r²SCAN", "program": "dft", "known_error": "On compounds other than oxides and halides in our tests, it missed measured formation enthalpies by 0.06 eV per atom and volumes by 1.6% on average. Its competing phases and elements may have used any of our builds. Put on one zero, their energies agreed within 0.13 meV per atom in nine of ten, but about one magnetic run in fifty ended in another state."}, "notes": ["A learned potential took the relaxation's first steps, and DFT finished it. No distortion of lower symmetry was looked for, except any that an order of spins or orbitals brings, so the crystal may be unstable against one.", "The hull is built from a list of measured and predicted phases of these elements, in the same method. Most of those were relaxed by a learned potential and then loosely by DFT, which in a few left the potential's cell as it was.", "In our tests the cohesive energies of 22 transition metals missed by 0.4 eV per atom on average, and a compound carries its elements' errors in proportion.", "The formation energy is relative to bcc K, fcc Ce, fcc Cu and black P (measured enthalpies usually start from red P or else from white P, which lies higher).", "Our list of phases has no other structure of this formula, so none was compared.", "r²SCAN leaves the 4f electron of trivalent Ce at the Fermi level, which can make an insulator a metal. A partly filled 4f shell has several states in r²SCAN, and a calculation can end in one that is up to 0.1 eV per atom above the lowest.", "r²SCAN can give a metal moments that are too large, or that the real one lacks, and can choose the wrong order.", "The moment on Ce is the spin alone, without the orbital moment, which opposes the spin and is usually larger."], "caution": "Some of these results are doubtful; see the notes after them.", "structure": {"cell": {"a": 4.055, "c": 8.856}, "sites": [["K", "1a", 0, 0, 0], ["Ce", "1b", 0, 0, 0.5], ["Cu", "2d", "1/3", "2/3", 0.2762], ["P", "2d", "1/3", "2/3", 0.7135]], "relaxed_in": "r²SCAN", "before_relaxation": {"source": "a calculated one from the Alexandria database", "space_group": "P-3m1", "cell": {"a": 4.051, "c": 8.896}, "sites": [["K", "1a", 0, 0, 0], ["Ce", "1b", 0, 0, 0.5], ["Cu", "2d", "1/3", "2/3", 0.2818], ["P", "2d", "1/3", "2/3", 0.7089]]}}, "values": {"formation_energy_eV_per_atom": -0.833, "energy_above_hull_meV_per_atom": 0, "cohesive_energy_eV_per_atom": 4.06, "band_gap_eV": 0.0, "states_at_fermi_level_per_eV_per_atom": 0.29, "unenhanced_sommerfeld_coefficient_mJ_per_K2_per_mol_of_atoms": 0.69, "density_g_per_cm3": 4.85, "volume_Å3_per_atom": 21.02, "magnetic_order": "ferromagnetic", "kind_of_order_is_decided_in_this_method": false, "net_moment_μB_per_formula_unit": 1.0, "dimensions_of_bonding": 3, "is_polar": false, "nearest_neighbours_Å": {"Cu–P": 2.34, "Ce–P": 3.01, "K–Cu": 3.39}, "neighbours": {"K": "6 Cu at 3.39 Å, 6 P at 3.45 Å and 6 K at 4.06 Å", "Ce": "6 P at 3.01 Å and 6 Cu at 3.07 Å [CeP₆ octahedron, angles 85 to 95°]", "Cu": "3 P at 2.34 Å, 3 Ce at 3.07 Å and 3 K at 3.39 Å [CuP₃ trigonal plane]", "P": "3 Cu at 2.34 Å, 3 Ce at 3.01 Å and 3 K at 3.45 Å [PCu₃Ce₃K₃ tricapped trigonal prism]"}, "lowest_mixture_of_other_formulas": [{"formula": "K3Cu3P2", "space_group": "R-3m", "share_of_atoms": 0.444, "formation_energy_eV_per_atom": -0.417, "structure_is_from": "the Materials Project"}, {"formula": "CeCu2P2", "space_group": "Pnma", "share_of_atoms": 0.278, "formation_energy_eV_per_atom": -0.874, "structure_is_from": "our own calculations"}, {"formula": "CeP", "space_group": "Fm-3m", "share_of_atoms": 0.222, "formation_energy_eV_per_atom": -1.767, "structure_is_from": "the Materials Project"}, {"formula": "Cu", "share_of_atoms": 0.056}], "energy_above_that_mixture_meV_per_atom": -12}, "notes_on_the_results": {"notes": ["The states at the Fermi level are averaged over about 0.1 eV. Its bands overlap so little that this average may be what gives it most of them, so they and the Sommerfeld coefficient are only rough.", "Through its 6 P, Ce shares edges with 6 Ce and 6 Cu, and corners with 6 Cu. Through its 3 P, Cu shares edges with 3 Ce, and corners with 3 Ce and 6 Cu (Cu–P–Cu 120°). That count leaves out K.", "The magnetic order is undecided, since the lowest states are too close to rank with confidence.", "It has no gap, as the valence and conduction bands overlap, by at least 0.13 eV."]}, "run_times": {"relaxation_and_ground_state": ["The learned potential PET-MAD, first guess at the structure, which DFT may not use (6 atoms): 10 s on 4 vCPUs (AMD EPYC).", "r²SCAN single point, 7 runs: from 7 s (6 atoms, 300 k-points, light settings) to 26 s (6 atoms, 882 k-points, spin-polarised) on 4 vCPUs (Intel Xeon), summing to 1.7 min.", "r²SCAN single point, 4 runs (spin-polarised): from 12 s (12 atoms, 200 k-points, light settings) to 68 s (24 atoms, 144 k-points, light settings) on 16 vCPUs (Intel Xeon), summing to 2.0 min.", "r²SCAN relaxation (6 atoms, 405 k-points, spin-polarised, 6 steps): 14 s on 16 vCPUs (Intel Xeon).", "r²SCAN single point with band energies, 3 runs (6 atoms, 882 k-points, spin-polarised): from 14 s (bands at 31 k-points) to 41 s (bands at 639 k-points) on 16 vCPUs (Intel Xeon), summing to 71 s.", "Together these used 62 vCPU-minutes."]}}